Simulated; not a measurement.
{"formula": "MgTe", "space_group": "R-3m", "property": "lattice thermal conductivity", "of": {"temperature_K": 300}, "method": {"name": "the phonons' Boltzmann equation with three-phonon, four-phonon and isotope scattering, and wave-like tunnelling between branches, on forces from r²SCAN+rVV10", "program": "The DFT code, phono3py 4.13 and FourPhonon 1.3, with our own scripts for the force constants", "known_error": "In our test of r²SCAN+rVV10 near 300 K on 14 crystals of layers or chains, and none of molecules, it was typically a factor of 1.4 from the measured value, and mostly too high."}, "notes": ["The conductivity is a mean over directions, for the perfect lattice as it is at 0 K, whether or not that survives to this temperature.", "The force constants were fitted to the forces in 108 randomly displaced supercells, with Born charges found by perturbation theory with r²SCAN.", "Across weak bonds the value is the least sure: in three layered crystals, other random supercells moved it by 11 to 24%, and the ratio of the best direction to the worst by up to 37%.", "The strongest bonds set the cubic forces' share, which says little of a loosely held atom.", "The carriers' medians are weighted by the heat that each mode carries, and that of the free path needn't be the product of the other two. These medians follow whichever modes still carry the heat, so more scattering can raise them.", "The carriers' speed along a direction is only its part that way, and the figures that name no direction are of the mean.", "Branches are counted from the lowest at each wavevector.", "The phonons' mesh has 3,249 wavevectors, and a listed mode's share of the heat is that of all its equivalent wavevectors together. The modes nearest Γ also stand for the longer waves that the mesh misses, so their shares, and those of the lowest frequencies, depend on the mesh.", "Tunnelling between branches is in the conductivity, and is left out of the shares of the heat and of the medians.", "The grains' walls are taken to scatter every phonon. The values by axis within one grain include tunnelling.", "Wavevectors q are in the reciprocal axes of the conventional cell.", "The values leave out spin–orbit coupling.", "The remaining notes are on the crystal's structure and ground state.", "The gap in r²SCAN+rVV10 is typically 20 to 30% too narrow, by our tests.", "With spin–orbit coupling a gap in r²SCAN+rVV10 is usually too narrow, so it needn't be nearer the real one than the gap without."], "caution": "Some of these results are doubtful; see the notes after them.", "values": {"conductivity_W_per_m_K": 6.6, "conductivity_by_axis_W_per_m_K": {"a": 9.2, "b": 9.2, "c": 1.4}, "isotopically_pure_conductivity_W_per_m_K": 6.7, "conductivity_in_100_nm_grains_W_per_m_K": 3.6, "conductivity_by_axis_within_one_100_nm_grain_W_per_m_K": {"a": 5.0, "b": 5.0, "c": 0.81}, "frequency_below_which_heat_is_carried_in_100_nm_grains_cm-1": {"50%": 44, "90%": 84}, "percent_of_heat_by_the_lowest_three_branches_in_100_nm_grains": 81, "lattice_thermal_diffusivity_mm2_per_s": 5.6, "isochoric_heat_capacity_MJ_per_m3_K": 1.18, "heat_carriers": {"median_free_path_nm": 69, "median_speed_km_per_s": 1.7, "median_lifetime_ps": 31, "percent_of_heat_capacity_that_carries_half_the_heat": 2.2}, "heat_carriers_along_the_best_direction": {"median_speed_km_per_s": 1.5, "median_lifetime_ps": 30, "percent_of_heat_capacity_that_carries_half_the_heat": 1.4}, "heat_carriers_along_the_worst_direction": {"median_speed_km_per_s": 0.81, "median_lifetime_ps": 47, "percent_of_heat_capacity_that_carries_half_the_heat": 0.55}, "frequency_below_which_heat_is_carried_cm-1": {"50%": 33, "90%": 73}, "percent_of_heat_by_frequency_cm-1": {"0 to 10": 3, "10 to 20": 20, "20 to 30": 21, "30 to 40": 16, "40 to 50": 15, "50 to 60": 9, "60 to 70": 5, "70 to 80": 4, "80 to 90": 3, "over 90": 4}, "percent_of_heat_by_branch": {"1": 24, "2": 24, "3": 40, "4": 5, "5": 4, "6": 0, "7 to 12": 2}, "modes_that_carry_the_most_heat": [{"branch": 3, "at": "q = (1/19, 0, 0)", "equivalent_wavevectors": 6, "frequency_cm-1": 17, "speed_km_per_s": 3.8, "lifetime_ps": 330, "percent_of_heat": 7.6}, {"branch": 3, "at": "q = (1/19, 1/19, 1/3)", "equivalent_wavevectors": 12, "frequency_cm-1": 29, "speed_km_per_s": 3.4, "lifetime_ps": 100, "percent_of_heat": 3.0}, {"branch": 3, "at": "q = (1/19, 0, 1/3)", "equivalent_wavevectors": 6, "frequency_cm-1": 17, "speed_km_per_s": 3.2, "lifetime_ps": 160, "percent_of_heat": 2.8}, {"branch": 3, "at": "q = (1/19, 1/19, 0)", "equivalent_wavevectors": 6, "frequency_cm-1": 29, "speed_km_per_s": 3.5, "lifetime_ps": 150, "percent_of_heat": 2.4}, {"branch": 3, "at": "q = (0, 1/19, 1/3)", "equivalent_wavevectors": 6, "frequency_cm-1": 19, "speed_km_per_s": 3.4, "lifetime_ps": 94, "percent_of_heat": 1.8}, {"branch": 2, "at": "q = (1/19, 0, 0)", "equivalent_wavevectors": 6, "frequency_cm-1": 8, "speed_km_per_s": 1.9, "lifetime_ps": 300, "percent_of_heat": 1.7}, {"branch": 3, "at": "q = (2/19, 0, 0)", "equivalent_wavevectors": 6, "frequency_cm-1": 33, "speed_km_per_s": 3.5, "lifetime_ps": 93, "percent_of_heat": 1.4}, {"branch": 3, "at": "q = (2/19, 0, 1/3)", "equivalent_wavevectors": 6, "frequency_cm-1": 32, "speed_km_per_s": 3.4, "lifetime_ps": 89, "percent_of_heat": 1.3}], "heat_capacity_weighted_anharmonic_linewidth_percent_of_frequency": 1.5, "cubic_forces_at_classical_thermal_displacements_percent_of_harmonic": 21, "four_phonon_percent_of_heat_carrying_phonons_scattering": 12, "tunnelling_percent_of_conductivity": 1}, "structure": {"cell": {"a": 4.633, "c": 21.358}, "sites": [["Mg", "6c", 0, 0, 0.1173], ["Te", "6c", 0, 0, 0.2526]], "relaxed_in": "r²SCAN+rVV10", "starting_structure": "a calculated one from the Alexandria database"}, "ground_state": {"method": "r²SCAN+rVV10", "program": "dft", "energy_above_hull_meV_per_atom": 71, "magnetic_order": "none"}, "notes_on_the_results": {"notes": ["The conductivity would be 17% higher without four-phonon scattering, and 12% lower in the relaxation-time approximation.", "Our own correction for the longest sound waves, which phono3py's mesh samples poorly, gives 7% of the conductivity.", "By the fitted force constants, the lowest optical mode at Γ is 63 cm⁻¹, moving the atoms mostly perpendicular to c, with 89% of its kinetic energy on Te and 11% on Mg; and the lowest mode of the waves that double the cell, at q = (0, 0, 3/2), is 17 cm⁻¹, moving the atoms mostly perpendicular to c, with 84% of its kinetic energy on Te and 16% on Mg. Under 40 cm⁻¹ the fit can be off by tens of cm⁻¹, and can hide a weak instability. A mode can be low because its atoms are heavy, so these shares needn't show which atom is held most loosely.", "A separate calculation of its harmonic spectrum, by frozen waves, found no imaginary mode at its own wavevectors.", "The remaining notes are on the crystal's structure and ground state.", "The crystal lies 71 meV per atom above another structure of this formula, a measured one (COD 1538744) in space group P6_3mc."]}, "run_times": {"this_property": ["Drawing of randomly displaced supercells: 1 s on 4 vCPUs (AMD EPYC).", "r²SCAN+rVV10 single point, 46 runs: from 11 s (16 atoms, 2×2×2 k-mesh) to 38 s (24 atoms, 8 k-points) on 4 vCPUs (Intel Xeon), summing to 19 min.", "r²SCAN+rVV10 single point, 66 runs: from 4 s (28 atoms, 8 k-points) to 33 s (32 atoms, 18 k-points) on 16 vCPUs, summing to 13 min.", "r²SCAN DFPT permittivity and Born charges with their ground state (4 atoms, 108 k-points, further k-points of its own for the field's response): 78 s on 4 vCPUs (Intel Xeon).", "phono3py and FourPhonon, phonon Boltzmann transport with three-phonon scattering and randomly sampled four-phonon processes, after a fit of force constants to given forces (4 atoms, 3,249 three-phonon q-points): 2.1 min on 16 vCPUs (Intel Xeon).", "Together these used 5.3 vCPU-hours."]}}